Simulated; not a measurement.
{"formula": "Fe2V(PO4)3", "space_group": "C2/c", "property": "refractive index and optical absorption", "method": {"name": "r²SCAN+U by independent particles, moved to HSE06's gap, without excitons, local fields, phonons or spin–orbit coupling", "program": "dft", "known_error": "We have no test on magnets, and in our tests on 54 other crystals with direct gaps over 1.2 eV, it missed the refractive index measured below the gap by 3% on average."}, "notes": ["In a magnet one shift for all transitions is crude, and those within an ion's own shell, which colour many such crystals, are missing.", "The onsets share the error of HSE06's gap. In our tests on 44 magnetic insulators of 3d metals, HSE06 missed the measured gap, mostly an edge of absorption, by 0.7 eV on average, and was usually too wide.", "Coordinates of k are in the reciprocal axes of the conventional cell.", "The remaining notes are on the crystal's structure and ground state.", "The crystal's structure is within 0.1 Å of space group R-3c.", "In our tests on oxides, the gap in r²SCAN with a U missed measured ones by 0.5 eV on average, and was about as often too wide as too narrow.", "r²SCAN+U can choose the wrong magnetic order, or give one to a crystal that really has none.", "With a U, an order of the d orbitals can distort a crystal far more than it really does."], "caution": "The crystal's structure or ground state is in some doubt; see the notes after the results.", "structure": {"cell": {"a": 14.229, "b": 8.574, "c": 8.395, "beta": 123.54}, "sites": [["Fe", "8f", 0.1046, 0.25, 0.1485], ["V", "4c", 0.25, 0.25, 0], ["P", "4e", 0, 0.548, 0.25], ["P", "8f", 0.1499, 0.1002, 0.5477], ["O", "8f", 0.0343, 0.1405, 0.5032], ["O", "8f", 0.0553, 0.4491, 0.1752], ["O", "8f", 0.0955, 0.3438, 0.9043], ["O", "8f", 0.165, 0.1576, 0.393], ["O", "8f", 0.1747, 0.079, 0.0621], ["O", "8f", 0.2341, 0.1702, 0.7491]], "relaxed_in": "r²SCAN+U (U = 2.5 eV on Fe and 1 eV on V)", "starting_structure": "a calculated one from the Materials Project"}, "values": {"refractive_index_at_long_wavelengths": 1.8, "electronic_permittivity": 3.24, "refractive_index_at_589_nm": 1.84, "refractive_index_at_589_nm_by_polarisation": {"nearly perpendicular to the ab plane": 1.82, "along b": 1.84, "at 4° from a": 1.87}, "birefringence_at_long_wavelengths": 0.046, "birefringence_at_589_nm": 0.052, "abbe_number": 24, "onset_of_direct_absorption_at_1_per_μm_eV": 3.89, "onset_above_band_gap_eV": 0.47, "onset_of_direct_absorption_at_10_per_μm_eV": 4.28, "direct_absorption_at_589_nm_per_μm": 0, "efficiency_of_an_ideal_solar_cell_0.5_μm_thick_by_direct_absorption_percent": 0.2}, "ground_state": {"method": "r²SCAN+U", "program": "dft", "energy_above_hull_meV_per_atom": 37, "magnetic_order": "antiferromagnetic", "kind_of_order_is_decided_in_this_method": false}, "notes_on_the_results": {"notes": ["Every transition is moved up by 1.61 eV, which makes the least direct gap 3.42 eV, as in HSE06. That is also its band gap.", "The transition across r²SCAN+U's least direct gap, at the zone-boundary point k = (0.5, 0.5, −0.5), is forbidden or nearly so: its Kane energy 2|p|²/m is under 0.01 eV. No transition at that point up to 3.0 eV higher has a mean Kane energy of 1 eV.", "Direct absorption that is under 1 per μm, but can still matter in a thick piece, begins at the least direct gap of 3.42 eV.", "The polarisations' onsets lie close together: their spread, from where one reaches 1 per μm to where all do, is 0.05 eV.", "Up to 10 eV, the mean ε₂, smoothed by 0.1 eV, has peaks of 2.4 at 5.1 eV, 2.3 at 6.2 eV and 1.8 at 8.2 eV.", "The remaining notes are on the crystal's structure and ground state.", "The crystal's relaxation began in space group R-3c with 36 atoms in the primitive cell, and didn't keep that symmetry.", "The magnetic order is undecided, since the lowest states are too close to rank with confidence.", "The gap depends on the order: in r²SCAN+U and on the same k-points, another state, with a net moment of 2.0 μB per formula unit, has a gap that is 0.17 eV narrower."]}, "run_times": {"this_property": ["HSE06 single point with band energies (36 atoms, 16 k-points, bands at 5 k-points, spin-polarised): 2.3 min on 16 vCPUs (AMD EPYC).", "r²SCAN+U single point with independent-particle optics (36 atoms, 105 k-points, 259 bands, k·p interpolation between the k-points, spin-polarised): 3.3 min on 16 vCPUs (AMD EPYC).", "r²SCAN+U single point with independent-particle optics (36 atoms, 105 k-points, 1 k-point for the optics, 79 empty bands, spin-polarised): 3.1 min on 16 vCPUs (AMD EPYC).", "Together these used 2.3 vCPU-hours."]}}